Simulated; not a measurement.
{"formula": "Y2Mg3Pd2", "space_group": "C2/m", "property": "optical response and colour of a metal", "method": {"name": "r²SCAN", "program": "dft", "known_error": "In our tests on 21 metals, its reflectance near 633 nm missed the measured one by 4 percentage points in the median, but by 19 to 28 in copper, TiN and AuAl₂, and in an earlier test by 38 in VN."}, "notes": ["The spectrum is that of independent particles, without local fields or spin–orbit coupling. The free electrons' damping isn't calculated, but taken as 0.1 eV. The transitions between bands are smeared by 0.1 eV, and their lifetimes, which would smooth peaks and dips, are left out.", "A reflectance is a flat surface's at normal incidence, and the colour is that of its mirror reflection in daylight. They and ε are means over polarisations. The film is free-standing and has that mean ε, and the sunlight is AM1.5G. The sphere is far smaller than the wavelength, and a value for a range is a mean over photon energy.", "The lowest plasmon is taken as the first energy at which ε₁ rises through zero with an ε₂ under 2, or under 5 if that zero is sharp. The strongest peak of energy loss can lie far higher. Over 8 eV ε₁ often grazes zero, so the plasmon can be many eV wide, and another zero could have counted. Its energy hasn't been tested against measurement."], "structure": {"cell": {"a": 10.085, "b": 4.36, "c": 7.519, "beta": 112.45}, "sites": [["Y", "4i", 0.3586, 0, 0.2127], ["Mg", "2a", 0, 0, 0], ["Mg", "4i", 0.1352, 0, 0.4413], ["Pd", "4i", 0.3512, 0, 0.8043]], "relaxed_in": "r²SCAN", "starting_structure": "a calculated one from the Alexandria database"}, "values": {"unscreened_plasma_energy_of_free_electrons_eV": 3.89, "least_unscreened_plasma_energy_over_polarisations_eV": 2.89, "polarisation_of_plasmon_and_onset": "in the direction in which the crystal conducts best", "lowest_plasmon_eV": 11.54, "interband_onset_eV": null, "reflectance_percent": {"450 nm": 53, "550 nm": 62, "633 nm": 66, "650 nm": 67}, "permittivity_at_633_nm": {"ε1": -9.8, "ε2": 14}, "interband_ε2": {"0.5 eV": 74, "0.75 eV": 57, "1 eV": 38, "1.25 eV": 27, "1.5 eV": 22, "2 eV": 13, "3 eV": 5.9, "5 eV": 6.3}, "plasmonic_quality_−ε1/ε2_at_633_nm": 0.7, "colour_CIELAB": {"L*": 83, "a*": -1, "b*": 8, "C*": 8}, "sunlight_absorbed_by_an_opaque_piece_percent": 35, "daylight_through_a_10_nm_film_percent": 34, "width_of_hyperbolic_range_eV": 0.0, "absorption_of_a_small_sphere_in_water_um2_per_um3": {"400 to 700 nm": 29, "700 to 1350 nm": 4.8}, "mean_interband_ε2_from_800_to_2500_nm": 42}, "ground_state": {"method": "r²SCAN", "program": "dft", "energy_above_hull_meV_per_atom": 6, "magnetic_order": "none"}, "notes_on_the_results": {"notes": ["The free electrons' plasma energy is 3.89 eV (5.0 along b, 3.5 at 14° from c and 2.9 at 37° from a). The plasmon is given for light polarised in the direction in which the crystal conducts best. That polarisation's ε₁ first rises through zero at 3.52 eV, but with an ε₂ of 5.3 that is too damped to count as a plasmon. The lowest zero that is sharp, or has little loss, is the plasmon at 11.54 eV.", "For light polarised in the direction in which the crystal conducts best, the ε₂ of the transitions between bands is already over 1 at 0.3 eV, the lowest energy that is looked at, so no onset is given. A clear window, in which it stays under 1 just above the plasmon, is looked for only where the plasmon lies under 5 eV.", "At 633 nm, depending on the polarisation, the reflectance runs from 64 to 68%, a contrast of 3 points by the unrounded values.", "The absorption of a small sphere of it in water has no strong, clear peak between 0.5 and 5 eV, but rises to 79 μm² per μm³ by 5 eV. The sphere's plasmon needs ε₁ near −3.5 and a small ε₂.", "From 3.22 eV to 4.67 eV, ε₁ is negative for one polarisation and positive for another, and that is the widest of several such stretches. But to count as hyperbolic it has to be larger in size than ε₂ in both, and no such range is 0.05 eV wide. Within that stretch it comes nearest at 4.40 eV, where ε is −1.9 + 6.3i at 17° from a and 1.3 + 6.4i at 40° from c."]}, "run_times": {"this_property": ["r²SCAN single point with independent-particle optics (7 atoms, 400 k-points, 200-point k-mesh for the optics, 109 bands, k·p interpolation between the k-points): 1.7 min on 4 vCPUs (AMD EPYC)."]}}